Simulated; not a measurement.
{"formula": "NaAu3TiSe4", "space_group": "P-43m", "property": "effective masses", "method": {"name": "r²SCAN+rVV10 without spin–orbit coupling or phonons, as the bare bands' conductivity masses, averaged over each edge's carriers at 300 K", "program": "The DFT code and BoltzTraP2 26.3.1"}, "notes": ["The distance to the next band is the least at one k-point, among the states within 0.1 eV of the edge.", "Spin–orbit coupling on its heavy atoms can change the masses markedly.", "Spin–orbit coupling splits a degenerate valence top, and in our tests on nine cubic crystals made the holes' density-of-states mass 1.8 times lighter."], "caution": "Some of these results are doubtful; see the notes after them.", "structure": {"cell": {"a": 6.115}, "sites": [["Na", "1a", 0, 0, 0], ["Au", "3c", 0, 0.5, 0.5], ["Ti", "1b", 0.5, 0.5, 0.5], ["Se", "4e", 0.2679, 0.2679, 0.2679]], "relaxed_in": "r²SCAN+rVV10", "starting_structure": "a calculated one from the Open Quantum Materials Database"}, "values": {"electron_mass_mₑ": 0.2, "electron_density_of_states_mass_mₑ": 0.18, "effective_density_of_conduction_states_at_300_K_per_cm3": 2e+18, "conduction_bottom_at": "Γ", "distance_to_the_next_conduction_band_eV": 1.2, "hole_mass_mₑ": 0.56, "hole_density_of_states_mass_mₑ": 1.2, "effective_density_of_valence_states_at_300_K_per_cm3": 3.3e+19, "valence_top_at": "R", "distance_to_the_next_valence_band_eV": 0.0}, "ground_state": {"method": "r²SCAN+rVV10", "program": "dft", "energy_above_hull_meV_per_atom": 130, "magnetic_order": "none"}, "notes_on_the_results": {"notes": ["Three bands meet at the valence top, to within 5 meV.", "The gap of these bands, 0.38 eV, is well under HSE06's with spin–orbit coupling, 0.98, so a light band's mass is probably too light.", "The remaining notes are on the crystal's structure and ground state.", "In r²SCAN+rVV10, a gap as narrow as this crystal's is often half the real one, or less."], "on_the_method": {"known_error": "These bands' gap is far from HSE06's, which our tests don't cover, and a light band's mass can then be off by a factor of two or more."}}, "run_times": {"this_property": ["r²SCAN+rVV10 single point with band energies, 2 runs (9 atoms, 5×5×5 k-mesh): 17 s (bands at 19 k-points) and 24 s (bands at 54 k-points) on 4 vCPUs (Intel Xeon).", "r²SCAN+rVV10 single point with band energies, 4 runs (9 atoms, 5×5×5 k-mesh): from 6 s (bands at 90 k-points) to 11 s (bands at 79 k-points) on 16 vCPUs, summing to 36 s.", "BoltzTraP2, band interpolation and Boltzmann transport (9 atoms, 4 bands, 202 irreducible k-points): 7 s on 4 vCPUs (AMD EPYC).", "Together these used 13 vCPU-minutes."]}}